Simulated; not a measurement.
{"title": "CHF₃ breaking its C–F bond, on bare θ-TaN(0001), ending in Ta", "sort": "an etchant's dissociation", "process": "chemical etching, by neutral molecules or atoms in a vacuum, with no ions, light or solvent", "equation": "the surface + CHF₃(g) → CF (on 3 Ta) + F (on 1 Ta) + F (on 3 Ta) + H (on 1 Ta), where that H hasn't left its own atom, but only leans on the surface", "notation": "A star marks an atom that is bound to the rest of the solid, a dot a dangling bond, and (g) one molecule or atom in the gas.", "surface": "bare θ-TaN(0001), ending in Ta.", "molecules": ["CHF₃, trifluoromethane"], "series": [{"series": "A molecule breaks one of its bonds on a bare surface (the surface: bare θ-TaN(0001), ending in Ta)", "what_changes": "the etchant", "here": "CHF₃"}, {"series": "A molecule breaks one of its bonds on a bare surface (the etchant: CHF₃)", "what_changes": "the surface and its site", "here": "bare θ-TaN(0001), ending in Ta"}], "method": {"slab": "The slab was cut from the bulk crystal, with 7 atomic layers, and Ta outermost on both sides. The lowest 3 are held at the bulk's places. For this record DFT relaxed all but the 36 held atoms of the slab's 84 (Ta₄₈N₃₆), in a periodic cell of 10.15 by 10.15 Å at 120° (0.89 nm²) that is 25 Å high.", "dft": "Plane-wave PAW DFT, with a cutoff of 570 eV (around which the plane waves fade out), a 3×3 mesh of k-points shifted from Γ by 0.5 and 0.5 of a step, Gaussian smearing of 0.2 eV and a dipole correction. Each gas is one molecule in a box, at the same cutoff. Structures were converged on r²SCAN+rVV10's own forces, to 0.03 eV/Å unless a doubt says otherwise, by our optimiser, in which a learned potential only chooses the next point. Each energy is then a single point with a search for lower electronic states, magnetic ones included. The values in rev-vdW-DF2 and RPBE are such single points on r²SCAN+rVV10's structures, and not those methods' own minima or saddles. RPBE has no dispersion term, so can put a state that dispersion binds, as it does a large adsorbed molecule, far too high.", "search": "Paths were searched with the potential PET-MAD (PET-MAD-S 1.6, learned from r²SCAN without spin), with D3(BJ) added. From 2 choices of reacting atoms it relaxed 137 poses with the bonds half made, tried to climb from 22 of them to saddles, and drove the bonds from 10 other starts, and found 22 paths, repeats included. The choices were of these sorts: with only F drawn to Ta; with F drawn to Ta and C to Ta. 5 of the lowest paths were then tried in DFT. The record gives one that runs downhill from the gas if there is one, and otherwise the lowest, preferring those without side reactions. Each saddle has a negative curvature in DFT, and was followed down on both sides. A lower path, or another reaction altogether, may exist. Any barrier between the gas and the path's start wasn't searched for in DFT. Beside those counts, a second search from 36 new starts, with another learned potential, offered DFT no further path. The lowest product was sought from poses of the whole gas, and then by 393 relaxations in another learned potential, with the fragments set down at random sites or as in like cases' products. DFT relaxed 6 of the forms that those searches gave. The times that are listed leave out those searches' runs on the potentials.", "zero_point_terms": "They are harmonic, from the vibrations of 9 atoms at and around the reacting bonds, with all the others held.", "warnings": "The optimiser's points go through the program's interface for dynamics, which can warn of a trajectory's energy whenever the search jumps to an unrelated structure. A real change of electronic state at a given structure shows against its single point, and is then listed as a doubt."}, "known_errors": ["This sort of step hasn't been checked against measurements. Where 17 saddles from the same search were set against experiments, mostly for small molecules on silicon and metals, r²SCAN+rVV10's energy from the gas was off by 0.38 eV on average (70% of their mean size), and too low in 16. In a related check of 14 measured bonds of H, O, Cl and I atoms to metals, r²SCAN+rVV10 overbound by a mean 12% (28% in the four with a halogen), where RPBE erred by 5%.", "In a random 44 steps with a whole barrier, a harder search from another seed moved that by a mean 0.04 eV (3%), and lowered no highest saddle by over 0.05 eV, but in two it found only a barrier 0.3 or 0.5 eV (5 or 48%) higher. Of eight with a partial or stray path, it lowered one by 1.05 eV (75% of those barriers' mean). Of 11 with no barrier, it gave a saddle in one. ", "Energies are electronic ones, extrapolated to no smearing, with no zero-point, thermal or entropy terms and no spin–orbit coupling. They hold for this slab and coverage, and the slab's size wasn't varied for this case."], "doubts": ["Some of these results are doubtful; see the notes after them."], "reacting_bonds": {"mechanism_searched": "One C–F bond parts. The halves were drawn towards open atoms of the surface, but are free to end anywhere, or to part further.", "site_and_mechanism": "with only F drawn to Ta", "bonds_to_break": ["F87–C85"], "pairs_that_the_search_drew_together": ["Ta73–F87"]}, "outcome": "One saddle was found on the path. The lowest product found with no other bond of the gas parted is CHF₂ (on 3 Ta) + F (on 3 Ta).", "values": [{"quantity": "barrier", "definition": "The energy of the saddle less that of the path's start.", "eV": {"r²SCAN+rVV10": 0.64, "rev-vdW-DF2": 0.7, "RPBE": 0.92}, "agreement": "The slab's 2 methods with dispersion span 0.06 eV, or 9% of r²SCAN+rVV10's value.", "zero_point_term_to_add_eV": {"r²SCAN+rVV10": -0.07}}, {"quantity": "saddle's energy from the gas", "definition": "The energy of the saddle less that of the reactants apart. It's negative where the saddle lies below the gas's level.", "eV": {"r²SCAN+rVV10": 0.39, "rev-vdW-DF2": 0.59, "RPBE": 1.19}, "agreement": "The slab's 2 methods with dispersion agree on the sign, and span 0.20 eV, or 51% of r²SCAN+rVV10's value. RPBE, without dispersion, has the same sign as r²SCAN+rVV10.", "zero_point_term_to_add_eV": {"r²SCAN+rVV10": -0.07}}, {"quantity": "reverse barrier", "definition": "The energy of the saddle less that of the path's end.", "eV": {"r²SCAN+rVV10": 5.81, "rev-vdW-DF2": 5.46, "RPBE": 5.09}, "agreement": "The slab's 2 methods with dispersion span 0.35 eV, or 6% of r²SCAN+rVV10's value.", "zero_point_term_to_add_eV": {"r²SCAN+rVV10": 0.08}}, {"quantity": "largest rise", "definition": "Each method's own largest rise from one state to a later one, between the reactants and the products, among the states that it calculated. In r²SCAN+rVV10 it's from the path's start to the saddle.", "eV": {"r²SCAN+rVV10": 0.64, "rev-vdW-DF2": 0.7, "RPBE": 1.19}, "agreement": "The slab's 2 methods with dispersion span 0.06 eV, or 9% of r²SCAN+rVV10's value.", "zero_point_term_to_add_eV": {"r²SCAN+rVV10": -0.07}}, {"quantity": "adsorption energy", "definition": "The energy of the path's start less that of the reactants apart. It's negative where the gas binds, before it reacts. Only places near the reacting sites were searched.", "eV": {"r²SCAN+rVV10": -0.25, "rev-vdW-DF2": -0.12, "RPBE": 0.27}, "agreement": "The slab's 2 methods with dispersion agree on the sign, and span 0.13 eV, or 52% of r²SCAN+rVV10's value. RPBE, without dispersion, has the opposite sign to r²SCAN+rVV10.", "zero_point_term_to_add_eV": {"r²SCAN+rVV10": 0.01}}, {"quantity": "reaction energy", "definition": "The energy of the path's end less that of the reactants apart. It's negative where the step releases energy. The product is the minimum in which this path ends, and may not be the lowest.", "eV": {"r²SCAN+rVV10": -5.43, "rev-vdW-DF2": -4.88, "RPBE": -3.9}, "agreement": "The slab's 2 methods with dispersion agree on the sign, and span 0.55 eV, or 10% of r²SCAN+rVV10's value. RPBE, without dispersion, has the same sign as r²SCAN+rVV10.", "zero_point_term_to_add_eV": {"r²SCAN+rVV10": -0.14}}, {"quantity": "reaction energy to the lowest product found, with no further reaction", "definition": "The energy of the same bond's splitting, to the lowest product of a separate search over sites and conformers, which a learned potential proposed and DFT relaxed. No path to that product was calculated. This case's series take this value. In it C85 is bonded to H86, F88, F89, Ta82, Ta73 and Ta83; F87 is bonded to Ta81, Ta80 and Ta77. The path's own product is lower, but has reacted further.", "eV": {"r²SCAN+rVV10": -3.56, "rev-vdW-DF2": -2.97, "RPBE": -1.88}, "agreement": "The slab's 2 methods with dispersion agree on the sign, and span 0.59 eV, or 17% of r²SCAN+rVV10's value. RPBE, without dispersion, has the same sign as r²SCAN+rVV10."}], "rate_constants": {"about": "log₁₀ of rates in s⁻¹ over one saddle at one site, by harmonic transition-state theory. Each takes its method's energies, and r²SCAN+rVV10's quantum vibrations of the atoms that the zero-point terms cover, with those under 50 cm⁻¹ raised to that. The spread is that of the methods with dispersion. It isn't the whole error, since tunnelling, other paths, anharmonic motion and the other atoms' entropy are left out. None is given where a barrier is too low for the theory, or from a molecule that the method binds by under 3kT. They haven't been checked against measurements, and aren't rates of growth or etching.", "tables": [{"of": "From the gas over the saddle. It's for a free site and an ideal gas at 1 Torr, and holds while adsorbed molecules mostly desorb again. None is given where they would mostly fill the site.", "rates": [{"celsius": 25, "log10_per_second": {"r²SCAN+rVV10": -3.9, "rev-vdW-DF2": -7.3, "RPBE": -17.5}, "spread_in_decades": 3.4}, {"celsius": 250, "log10_per_second": {"r²SCAN+rVV10": -1.0, "rev-vdW-DF2": -3.0, "RPBE": -8.8}, "spread_in_decades": 2.0}, {"celsius": 600, "log10_per_second": {"r²SCAN+rVV10": 0.8, "rev-vdW-DF2": -0.4, "RPBE": -3.9}, "spread_in_decades": 1.2}]}, {"of": "From the path's start over the saddle. The molecule can desorb instead, so this doesn't rank gases by how readily they react.", "rates": [{"celsius": 25, "log10_per_second": {"r²SCAN+rVV10": 2.8, "rev-vdW-DF2": 1.7, "RPBE": null}, "spread_in_decades": 1.1}, {"celsius": 250, "log10_per_second": {"r²SCAN+rVV10": 7.1, "rev-vdW-DF2": null, "RPBE": null}}, {"celsius": 600, "log10_per_second": {"r²SCAN+rVV10": 9.5, "rev-vdW-DF2": null, "RPBE": null}}]}, {"of": "Backwards from the path's end over the saddle.", "rates": [{"celsius": 25, "log10_per_second": {"r²SCAN+rVV10": -85.8, "rev-vdW-DF2": -79.9, "RPBE": -73.5}, "spread_in_decades": 5.9}, {"celsius": 250, "log10_per_second": {"r²SCAN+rVV10": -42.8, "rev-vdW-DF2": -39.5, "RPBE": -35.8}, "spread_in_decades": 3.3}, {"celsius": 600, "log10_per_second": {"r²SCAN+rVV10": -20.1, "rev-vdW-DF2": -18.0, "RPBE": -15.9}, "spread_in_decades": 2.1}]}]}, "notes": ["In rev-vdW-DF2 the atoms' moments differ much from r²SCAN+rVV10's in the path's start and the saddle.", "In RPBE the atoms' moments differ much from r²SCAN+rVV10's in the path's start and the saddle."], "states": {"about": "All of these are r²SCAN+rVV10's, unless a key names another method. An atom's number is its place in the cell, and a bonded neighbour is any atom within about 1.3 times the sum of the covalent radii, which at a saddle can be a mere contact. Energies count from the surface before the step, with any arriving gas far away. An imaginary wavenumber is from DFT's curvature along a direction that the optimiser's model gave, so its size is a lower limit. Stiff vibrations are the harmonic ones above 1300 cm⁻¹, of the atoms around the reacting bonds alone. Atoms' moments are Hirshfeld's. Where a molecule has no bound empty level, its LUMO is a state of its box. A d band's centre is taken from 10 eV below the Fermi level to 5 eV above. The dipole is the whole cell's, and is positive where its positive end is on top.", "in_order": [{"state": "the surface before the step", "is": "a minimum", "bonded_neighbours_Å": {"Ta73": "N61 2.24, N70 2.24, N72 2.24"}, "bader_charges_e": {"Ta73": 0.79}, "work_function_eV": 5.23, "d_band_centres_from_the_fermi_level_eV": {"Ta73": 0.51}, "dipole_e_Å": 0.01}, {"state": "the arriving gas", "is": "a molecule of CHF₃", "lengths_Å": {"F87–C85": 1.34}, "stiff_vibrations_per_cm": [1378, 1383, 3103], "bonded_neighbours_Å": {"C85": "H86 1.09, F88 1.34, F87 1.34, F89 1.34", "F87": "C85 1.34"}, "bader_charges_e": {"C85": 1.93, "F87": -0.67}, "homo_lumo_gap_eV": {"r²SCAN+rVV10": 9.86}}, {"state": "the path's start", "is": "a minimum", "energy_eV": -0.25, "lengths_Å": {"F87–C85": 1.38, "Ta73–F87": 2.51}, "stiff_vibrations_per_cm": [1339, 1383, 3092], "bonded_neighbours_Å": {"Ta73": "N70 2.26, N61 2.26, N72 2.27, F87 2.51", "C85": "H86 1.09, F89 1.32, F88 1.33, F87 1.38", "F87": "C85 1.38, Ta73 2.51"}, "bader_charges_e": {"Ta73": 0.88, "C85": 1.88, "F87": -0.71, "sum over the atoms from the gas": -0.07}, "moments_muB": {"cell": 4.03, "Ta73": 0.23, "C85": 0.01, "F87": 0.02}, "work_function_eV": 4.92, "dipole_e_Å": 0.16}, {"state": "the saddle", "is": "a saddle", "energy_eV": 0.39, "lengths_Å": {"F87–C85": 1.76, "Ta73–F87": 2.31}, "imaginary_wavenumber_per_cm": 391, "stiff_vibrations_per_cm": [1417, 3047], "bonded_neighbours_Å": {"Ta73": "N72 2.22, N61 2.23, N70 2.26, F87 2.31", "C85": "H86 1.09, F88 1.28, F89 1.28, F87 1.76", "F87": "C85 1.76, Ta73 2.31, Ta83 2.34, Ta82 2.64"}, "bader_charges_e": {"Ta73": 0.89, "C85": 1.65, "F87": -0.71, "sum over the atoms from the gas": -0.21}, "moments_muB": {"cell": 1.31, "Ta73": 0.01, "C85": 0.11, "F87": 0.01}, "work_function_eV": 4.07, "dipole_e_Å": 0.57, "other_bonds_since_the_reactants": "Ta82–F87 and Ta83–F87 formed"}, {"state": "the path's end", "is": "a minimum", "energy_eV": -5.43, "lengths_Å": {"F87–C85": 3.24, "Ta73–F87": 2.22}, "stiff_vibrations_per_cm": [1805, 2067], "bonded_neighbours_Å": {"Ta73": "C85 2.16, N72 2.18, N61 2.21, N70 2.27, F87 2.22", "C85": "H86 1.19, F89 1.37, Ta73 2.16, Ta77 2.19, Ta76 2.50", "F87": "Ta83 2.17, Ta82 2.20, Ta73 2.22"}, "bader_charges_e": {"Ta73": 1.45, "C85": -0.28, "F87": -0.76, "sum over the atoms from the gas": -2.44}, "work_function_eV": 5.3, "dipole_e_Å": -0.03, "other_bonds_since_the_reactants": "Ta73–C85, Ta74–F88, Ta76–C85, Ta77–C85, Ta77–H86, Ta82–F87 and Ta83–F87 formed, and C85–F88 parted"}]}, "structures": {"about": "Positions in Å of the reacting groups and the atoms that hold them, with the vacuum along +z. The minima and saddles are r²SCAN+rVV10's. The slab is periodic in its plane, so two bonded atoms may be printed a cell apart.", "the path's start": "N61 -1.69 5.85 13.19; N70 -4.22 4.39 13.19; N72 -1.69 2.93 13.19; Ta73 -2.54 4.39 14.70; Ta74 -2.53 7.34 14.63; Ta76 0.01 2.92 14.64; Ta77 0.00 5.87 14.64; Ta82 -5.09 2.93 14.64; Ta83 -5.09 5.86 14.64; C85 -2.42 5.28 18.13; H86 -1.74 6.04 17.73; F87 -2.54 4.26 17.20; F88 -3.63 5.76 18.35; F89 -1.95 4.72 19.24", "the saddle": "N61 -1.69 5.86 13.18; N70 -4.23 4.39 13.19; N72 -1.69 2.93 13.19; Ta73 -2.51 4.39 14.65; Ta74 -2.52 7.35 14.63; Ta76 -0.01 2.93 14.64; Ta77 -0.01 5.86 14.64; Ta82 -5.11 2.88 14.65; Ta83 -5.09 5.89 14.66; C85 -3.48 5.14 17.91; H86 -2.63 5.71 17.54; F87 -4.07 4.62 16.33; F88 -4.49 5.76 18.38; F89 -3.26 4.02 18.49", "the path's end": "N61 -1.68 5.85 13.21; N70 -4.25 4.39 13.20; N72 -1.68 2.93 13.18; Ta73 -2.48 4.35 14.63; Ta74 -2.57 7.42 14.84; Ta76 -0.01 2.95 14.65; Ta77 0.05 5.84 14.65; Ta82 -5.09 2.90 14.64; Ta83 -5.11 5.89 14.65; C85 -1.01 4.67 16.17; H86 -0.39 5.63 16.48; F87 -4.23 4.43 15.98; F88 -2.58 7.25 16.71; F89 -1.19 4.20 17.45"}, "notes_on_the_results": {"doubts": ["θ-TaN has the structure of WC, and isn't the usual hexagonal phase, ε. Barrier films are mostly cubic or amorphous.", "By the path's end, C85–F88 parted too. The search didn't ask for that, and the energies include it.", "The program warned of the electronic state or energy of the surface before the step (unconfirmed nonmagnetic state).", "The single point of the saddle has a force of 0.37 eV/Å, where the run that made its structure had 0.02. That run had no spin, and the single point has moments."]}, "run_times": ["search for the step's paths with the learned potential PET-MAD and D3(BJ) (89 atoms): 3,198 s on 16 vCPUs (AMD EPYC).", "starts for a second search with the learned potential PET-MAD and D3(BJ) (89 atoms): 299 s on 8 vCPUs (AMD EPYC).", "searches for saddles and their ends with a learned potential, and not DFT (89 atoms): 214 s on one shared H100.", "r²SCAN+rVV10 relaxation, with the learned potential PET-MAD choosing the steps, 11 runs (84 to 89 atoms): 311 to 2,406 s each on 16 vCPUs (AMD EPYC, AMD EPYC 9755, Intel Xeon, Intel Xeon 6975P-C).", "r²SCAN+rVV10 single point, with a search for lower electronic states, 14 runs (84 to 89 atoms): 4,159 to 13,999 s each on 16 vCPUs (AMD EPYC, AMD EPYC 9755, Intel Xeon, Intel Xeon 6975P-C).", "r²SCAN+rVV10 relaxation of a molecule in the DFT code, with the learned potential PET-MAD choosing the steps (5 atoms): 20 s on 8 vCPUs (AMD EPYC).", "r²SCAN+rVV10 single point of a molecule in the DFT code, with a search for lower electronic states (5 atoms): 22 s on 8 vCPUs (AMD EPYC).", "r²SCAN+rVV10 search for saddles and their ends in the DFT code, with the learned potential PET-MAD choosing the steps (89 atoms): 19,663 s on 16 vCPUs (Intel Xeon).", "rev-vdW-DF2 single point, with a search for lower electronic states, 2 runs (84 to 89 atoms): 652 to 996 s each on 16 vCPUs (AMD EPYC 9755, Intel Xeon).", "RPBE single point, with a search for lower electronic states, 2 runs (84 to 89 atoms): 392 to 1,027 s each on 16 vCPUs (AMD EPYC, AMD EPYC 9755).", "rev-vdW-DF2 single point of a molecule in the DFT code, with a search for lower electronic states (5 atoms): 11 s on 8 vCPUs (AMD EPYC).", "RPBE single point of a molecule in the DFT code, with a search for lower electronic states (5 atoms): 7 s on 8 vCPUs (AMD EPYC).", "rev-vdW-DF2 single points on 3 structures in the DFT code, with a search for lower electronic states (89 atoms): 2,053 s on 16 vCPUs (Intel Xeon).", "RPBE single points on 3 structures in the DFT code, with a search for lower electronic states (89 atoms): 2,814 s on 16 vCPUs (Intel Xeon).", "r²SCAN+rVV10 force constants by finite differences in the DFT code, 4 runs (84 to 89 atoms): 888 to 6,616 s each on 16 vCPUs (AMD EPYC, Intel Xeon).", "r²SCAN+rVV10 force constants by finite differences in the DFT code (5 atoms): 59 s on 8 vCPUs (AMD EPYC)."]}